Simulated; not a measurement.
{"formula": "Cs3As2Cl9", "space_group": "P-3m1", "property": "Seebeck coefficient against doping and temperature", "of": {"carriers": "holes"}, "method": {"name": "Boltzmann equation at a constant relaxation time, on r²SCAN's bands with spin–orbit coupling and without rVV10", "program": "The DFT code and BoltzTraP2 26.3.1", "known_error": "In our only tests with gaps over 1 eV in r²SCAN, on three oxides and TiCoSb, whose gaps reach 2.2 eV, it fell short of all 14 measured coefficients, typically by a third. Our checks add no k-points between the lines that a note describes, so a value can occasionally be off by several times what they show, above all where many bands cross near an edge, as in a supercell."}, "notes": ["Each mass is that of one parabolic band with as many holes and the same conductivity or Seebeck coefficient.", "The values without an axis are for grains of all orientations side by side.", "While one sign of carrier conducts, the coefficient depends on how the relaxation time changes with energy, and not on its length. The second set of values has scattering in proportion to the density of states, which in doped crystals missed measurements by more, nearly always falling short, and sometimes had the wrong sign.", "The highest power factor is sought among the dopings of 10¹⁷ to 10²¹ per cm³ that give the coefficient the carriers' own sign, and leave the Fermi level within 0.5 eV of the gap.", "Doping only moves the Fermi level in the static crystal's bands, which is crude at 10²¹ per cm³. Phonon drag and polarons are left out, and whether the crystal can be so doped or so heated isn't calculated.", "The remaining notes are on the crystal's structure and ground state.", "The gap of a halide in r²SCAN+rVV10 is typically 25 to 35% too narrow, by our tests."], "values": {"net_doping_per_cm3": [1e+18, 1e+19, 1e+20, 1e+21], "seebeck_coefficient_microvolt_per_K": {"300 K": [528, 330, 146, 31], "600 K": [609, 412, 218, 58], "900 K": [653, 455, 259, 76]}, "seebeck_coefficient_with_scattering_by_density_of_states_microvolt_per_K": {"300 K": [489, 292, 113, -2], "600 K": [565, 367, 175, 13], "900 K": [607, 409, 213, 33]}, "seebeck_coefficient_by_axis_microvolt_per_K": {"a": {"300 K": [544, 347, 162, 46], "600 K": [633, 435, 241, 82], "900 K": [680, 482, 285, 102]}, "c": {"300 K": [516, 319, 134, 7], "600 K": [589, 391, 196, 12], "900 K": [623, 424, 227, 23]}}, "conductivity_over_relaxation_time_1e18_per_ohm_m_s": {"300 K": [0.024, 0.24, 2.4, 18], "600 K": [0.022, 0.22, 2.2, 16], "900 K": [0.02, 0.2, 1.9, 14]}, "conductivity_over_relaxation_time_by_axis_1e18_per_ohm_m_s": {"a": {"300 K": [0.015, 0.15, 1.6, 16], "600 K": [0.016, 0.16, 1.6, 16], "900 K": [0.016, 0.16, 1.6, 14]}, "c": {"300 K": [0.044, 0.44, 4.0, 20], "600 K": [0.036, 0.36, 3.3, 17], "900 K": [0.028, 0.28, 2.6, 14]}}, "fermi_level_below_the_valence_band_top_eV": {"300 K": [-0.1, -0.03, 0.05, 0.25], "600 K": [-0.25, -0.12, 0.01, 0.24], "900 K": [-0.42, -0.24, -0.05, 0.22]}, "conductivity_mass_in_electron_masses": {"300 K": [1.2, 1.2, 1.2, 1.6], "600 K": [1.3, 1.3, 1.3, 1.8], "900 K": [1.4, 1.4, 1.5, 2.0]}, "seebeck_mass_in_electron_masses": {"300 K": [1.3, 1.3, 1.3, 1.0], "600 K": [1.2, 1.2, 1.2, 0.98], "900 K": [1.1, 1.1, 1.1, 0.88]}, "highest_power_factor_over_relaxation_time_1e10_W_per_m_K2_s": {"300 K": 5.1, "600 K": 11, "900 K": 15}, "doping_at_that_power_factor_per_cm3": {"300 K": 1e+20, "600 K": 2e+20, "900 K": 3e+20}, "seebeck_coefficient_at_that_power_factor_microvolt_per_K": {"300 K": 146, "600 K": 161, "900 K": 177}, "gap_of_these_bands_eV": 2.65}, "structure": {"cell": {"a": 7.311, "c": 8.918}, "sites": [["Cs", "1a", 0, 0, 0], ["Cs", "2d", "1/3", "2/3", 0.3239], ["As", "2d", "1/3", "2/3", 0.8124], ["Cl", "3e", 0.5, 0, 0], ["Cl", "6i", 0.1782, 0.8218, 0.6697]], "relaxed_in": "r²SCAN+rVV10", "starting_structure": "a calculated one from the Materials Project"}, "ground_state": {"method": "r²SCAN+rVV10", "program": "dft", "energy_above_hull_meV_per_atom": 0, "magnetic_order": "none"}, "notes_on_the_results": {"notes": ["The bands have a gap of 2.65 eV, against a gap of 2.67 eV without spin–orbit coupling.", "Within 0.3 eV of their top, the valence bands have maxima at Γ (one valley).", "The sums count the calculated bands' states within 1.2 eV of the band edges, with BoltzTraP2's limit on the Fermi function's argument (fd._FD_XMAX) set to 60. For the second set, our script finds the mean squared velocity at each energy in bins of 0.005 meV, on up to eight randomly shifted k-meshes.", "BoltzTraP2 interpolated the bands from 226 k-points that symmetry leaves distinct, and misses further points near the edges by about 1 meV. The crystal's lattice planes lie up to 8.9 Å apart, so each k-point near a band edge was put on a line of 20 across the zone, at right angles to those planes. As a check, the sums were repeated with lines of half as many, and with a Fourier series that is smoother from one line to the next, each time with other random shifts. That changes the given tables of Seebeck coefficients and conductivities by 1% or less, with a coefficient's size taken as at least 86 μV/K and at most 500.", "The remaining notes are on the crystal's structure and ground state.", "The crystal's relaxation began in space group P321 with 14 atoms in the primitive cell, and ended within 0.03 Å of the higher symmetry of space group P-3m1."]}, "run_times": {"this_property": ["r²SCAN single point, 2 runs (14 atoms): 10 s (36 k-points) and 11 s (5×5×5 k-mesh) on 4 vCPUs (AMD EPYC).", "r²SCAN single point with band energies, 3 runs (14 atoms, 36 k-points): from 10 s (bands at 14 k-points) to 18 s (bands at 24 k-points) on 4 vCPUs (AMD EPYC), summing to 38 s.", "r²SCAN+SOC single point with band energies, 2 runs (14 atoms, 36 k-points): 16 s (bands at 19 k-points) and 47 s (bands at 76 k-points) on 16 vCPUs (Intel Xeon).", "r²SCAN+SOC single point with band energies (14 atoms, 36 k-points, bands at 165 k-points): 1.9 min on 16 vCPUs (Intel Xeon).", "BoltzTraP2, band interpolation and Boltzmann transport, 3 runs (14 atoms, 5 bands): from 5 s (116 irreducible k-points) to 7 s (226 irreducible k-points) on 4 vCPUs (AMD EPYC), summing to 18 s.", "BoltzTraP2, band interpolation and search for valleys (14 atoms, 5 bands, 67 irreducible k-points): 2 s on 4 vCPUs (AMD EPYC).", "Together these used 52 vCPU-minutes."]}}